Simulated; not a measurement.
{"formula": "MoN2", "space_group": "P-6m2", "property": "Seebeck coefficient against doping and temperature", "of": {"carriers": "holes"}, "method": {"name": "Boltzmann equation at a constant relaxation time, on r²SCAN's bands with spin–orbit coupling", "program": "The DFT code and BoltzTraP2 26.3.1", "known_error": "In our tests on 18 doped crystals with gaps under 1 eV in r²SCAN, it missed 76 measured coefficients by 24 μV/K in the median, and nine in ten by under 100."}, "notes": ["BoltzTraP2 interpolated the bands from 260 k-points that symmetry leaves distinct, and misses further points near the edges by about 1 meV.", "Each mass is that of one parabolic band with as many holes and the same conductivity or Seebeck coefficient. Those are of the holes alone, and count the undoped crystal's own among them.", "The values without an axis are for grains of all orientations side by side.", "While one sign of carrier conducts, the coefficient depends on how the relaxation time changes with energy, and not on its length. The second set of values has scattering in proportion to the density of states, which in doped crystals missed measurements by more, nearly always falling short, and sometimes had the wrong sign.", "Doping only moves the Fermi level in the static crystal's bands, which is crude at 10²¹ per cm³. Phonon drag and polarons are left out, and whether the crystal can be so doped or so heated isn't calculated."], "caution": "Some of these results are doubtful; see the notes after them.", "values": {"net_doping_per_cm3": [1e+18, 1e+19, 1e+20, 1e+21], "seebeck_coefficient_microvolt_per_K": {"300 K": [389, 203, 84, 36], "600 K": [508, 315, 155, 70], "900 K": [542, 392, 216, 101]}, "seebeck_coefficient_with_scattering_by_density_of_states_microvolt_per_K": {"300 K": [328, 144, 36, 11], "600 K": [422, 230, 77, 18], "900 K": [476, 291, 119, 28]}, "seebeck_coefficient_by_axis_microvolt_per_K": {"a": {"300 K": [390, 203, 83, 36], "600 K": [508, 314, 154, 70], "900 K": [528, 391, 215, 101]}, "c": {"300 K": [389, 203, 85, 36], "600 K": [509, 316, 155, 70], "900 K": [560, 393, 216, 101]}}, "conductivity_over_relaxation_time_1e18_per_ohm_m_s": {"300 K": [0.067, 0.66, 6.2, 49], "600 K": [0.063, 0.63, 5.9, 48], "900 K": [0.064, 0.59, 5.6, 47]}, "conductivity_over_relaxation_time_by_axis_1e18_per_ohm_m_s": {"a": {"300 K": [0.057, 0.56, 5.2, 42], "600 K": [0.054, 0.53, 5.0, 41], "900 K": [0.055, 0.5, 4.8, 40]}, "c": {"300 K": [0.086, 0.85, 8.0, 64], "600 K": [0.082, 0.81, 7.7, 63], "900 K": [0.082, 0.76, 7.4, 62]}}, "undoped_seebeck_coefficient_microvolt_per_K": {"600 K": 193, "900 K": 141}, "undoped_seebeck_coefficient_with_scattering_by_density_of_states_microvolt_per_K": {"600 K": 707, "900 K": 503}, "undoped_seebeck_coefficient_by_axis_microvolt_per_K": {"a": {"600 K": 25, "900 K": 36}, "c": {"600 K": 509, "900 K": 323}}, "undoped_conductivity_over_relaxation_time_1e18_per_ohm_m_s": {"600 K": 0.0004, "900 K": 0.021}, "undoped_conductivity_over_relaxation_time_by_axis_1e18_per_ohm_m_s": {"a": {"600 K": 0.0004, "900 K": 0.02}, "c": {"600 K": 0.00042, "900 K": 0.023}}, "undoped_carriers_of_each_sign_per_cm3": {"600 K": 4000000000000000.0, "900 K": 2.3e+17}, "fermi_level_below_the_valence_band_top_eV": {"300 K": [-0.05, 0.02, 0.15, 0.45], "600 K": [-0.16, -0.04, 0.13, 0.43], "900 K": [-0.3, -0.12, 0.08, 0.41]}, "conductivity_mass_in_electron_masses": {"300 K": [0.42, 0.43, 0.46, 0.57], "600 K": [0.45, 0.45, 0.47, 0.58], "900 K": [0.48, 0.48, 0.5, 0.6]}, "seebeck_mass_in_electron_masses": {"300 K": [0.44, 0.46, 0.63, 1.2], "600 K": [0.56, 0.57, 0.69, 1.2], "900 K": [0.69, 0.7, 0.79, 1.2]}, "highest_power_factor_over_relaxation_time_1e10_W_per_m_K2_s": {"300 K": 6.5, "600 K": 24, "900 K": 48}, "doping_at_that_power_factor_per_cm3": {"300 K": 9e+20, "600 K": 1e+21, "900 K": 1e+21}, "seebeck_coefficient_at_that_power_factor_microvolt_per_K": {"300 K": 38, "600 K": 70, "900 K": 101}, "with_a_coefficient_of_at_least_100_microvolt_per_K": {"highest_power_factor_over_relaxation_time_1e10_W_per_m_K2_s": {"300 K": 4.1, "600 K": 18}, "doping_at_that_power_factor_per_cm3": {"300 K": 6e+19, "600 K": 3e+20}, "seebeck_coefficient_at_that_power_factor_microvolt_per_K": {"300 K": 101, "600 K": 101}}, "gap_of_these_bands_eV": 0.98}, "structure": {"cell": {"a": 2.906, "c": 3.876}, "sites": [["Mo", "1a", 0, 0, 0], ["N", "2h", "1/3", "2/3", 0.3205]], "relaxed_in": "r²SCAN", "starting_structure": "a calculated one from the Open Quantum Materials Database"}, "ground_state": {"method": "r²SCAN", "program": "dft", "energy_above_hull_meV_per_atom": 41, "magnetic_order": "none"}, "notes_on_the_results": {"notes": ["The undoped crystal's own electrons and holes change the coefficient by 10 μV/K or more up to 10¹⁸ per cm³ at 900 K, and the second set's often at heavier doping and lower temperature too. Those values hang on the gap, and on giving electrons and holes the same relaxation time. r²SCAN usually makes a gap too narrow. HSE06 gives these bands a gap of 1.17 eV.", "The bands have a gap of 0.98 eV, against a gap of 1.04 eV without spin–orbit coupling.", "Within 0.3 eV of their top, the valence bands have maxima at H (2 valleys, with one spin) and at H (2 valleys, with one spin, 0.11 eV lower). Valleys with a barrier of under 15 meV between them count as one. Where the coupling parts the spins, a valley that is named for a point may lie beside it.", "The undoped values hang on the gap, and the coefficient above all on the assumption that electrons and holes have the same relaxation time. At 600 K they hold only for a perfect crystal, since a real one's defects can outnumber so few carriers. At 300 K the gap is too wide for the sums to give them.", "The highest power factor is sought among the dopings of 10¹⁷ to 10²¹ per cm³ that give the coefficient the carriers' own sign, and leave the Fermi level within 0.5 eV of the gap. At 600 and 900 K it is still rising at one of those limits. At 300 and 600 K its coefficient is under 100 μV/K in size, so the carriers' own conduction of heat would leave a poor thermoelectric.", "The remaining notes are on the crystal's structure and ground state.", "Another structure of this formula, one built by analogy in space group P6_3/mmc, lies 10 meV per atom below the crystal.", "At its size, the gap in r²SCAN is typically 20 to 40% too narrow, by our tests, and can be under half the real one."]}, "run_times": {"this_property": ["r²SCAN+SOC single point with band energies, 3 runs (3 atoms, 384 k-points): from 8 s (bands at 36 k-points) to 14 s (bands at 134 k-points) on 4 vCPUs (AMD EPYC), summing to 35 s.", "BoltzTraP2, band interpolation and Boltzmann transport (3 atoms, 6 bands, 260 irreducible k-points): 12 s on 4 vCPUs (AMD EPYC).", "BoltzTraP2, band interpolation and search for valleys (3 atoms, 6 bands, 260 irreducible k-points): 9 s on 4 vCPUs (AMD EPYC).", "Together these used 3.7 vCPU-minutes."]}}